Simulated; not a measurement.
{"formula": "Au6Ga2Sb", "space_group": "C2/m", "property": "Mössbauer parameters", "of": {"nucleus": "197Au"}, "method": {"name": "r²SCAN", "program": "dft", "known_error": "Those of linear gold(I) were 11 to 38% too small, and those of square-planar gold(III) up to 1.9 mm/s off, most of all where the measured one is near zero."}, "notes": ["Spin–orbit coupling is left out, which can move the gradients at and beside Au and Sb. In our tests it moved some heavy elements' by next to nothing, and Bi's in Bi₂Se₃ by over half.", "The line was fitted to shifts from −1.47 to +2.45 mm/s, so one outside that range may be further off."], "structure": {"cell": {"a": 11.262, "b": 3.499, "c": 9.581, "beta": 112.48}, "sites": [["Au", "4i", 0.0701, 0, 0.6575], ["Au", "4i", 0.2057, 0, 0.2892], ["Au", "4i", 0.3453, 0, 0.0944], ["Ga", "4i", 0.381, 0, 0.5642], ["Sb", "2a", 0, 0, 0]], "relaxed_in": "r²SCAN", "starting_structure": "a calculated one from the Alexandria database"}, "values": {"sites": {"Au1": {"isomer_shift_mm_per_s": null, "quadrupole_splitting_mm_per_s": -1.6, "Vzz_1e21_V_per_m2": -14.5, "asymmetry": 0.49, "Vzz_axis": "at 57° to its shortest bond (to Ga)"}, "Au2": {"isomer_shift_mm_per_s": null, "quadrupole_splitting_mm_per_s": 1.34, "Vzz_1e21_V_per_m2": 11.7, "asymmetry": 0.7, "Vzz_axis": "along b"}, "Au3": {"isomer_shift_mm_per_s": null, "quadrupole_splitting_mm_per_s": -0.65, "Vzz_1e21_V_per_m2": -6.1, "asymmetry": 0.07, "Vzz_axis": "at 42° to its shortest bond (to Au)"}}}, "ground_state": {"method": "r²SCAN", "program": "dft", "energy_above_hull_meV_per_atom": 78, "magnetic_order": "none"}, "notes_on_the_results": {"notes": ["The parameters are for atoms at rest. Velocities are for the γ ray of 77.3 keV. The splitting has the sign of eQVzz, for the ground level's tabulated quadrupole moment Q of +547 mb (Stone, IAEA, INDC(NDS)-0833, 2021). A site's number counts its element's sites in the structure's order.", "At Au1 the isomer shift comes out as +1.56 mm/s.", "At Au2 the isomer shift comes out as +3.01 mm/s.", "At Au3 the isomer shift comes out as +1.62 mm/s.", "By Löwdin's projections in the DFT code, Au1's d orbitals hold 9.67 electrons, and dxy + dx²−y² − (dxz + dyz)/2 − dz² is 0.00, with z along the axis of Vzz; Au2's d orbitals hold 9.65 electrons, and dxy + dx²−y² − (dxz + dyz)/2 − dz² is −0.05, with z along the axis of Vzz; Au3's d orbitals hold 9.72 electrons, and dxy + dx²−y² − (dxz + dyz)/2 − dz² is −0.01, with z along the axis of Vzz. These counts move charge from anions to cations, so they compare only between sites with like neighbours, and to about 0.03 electron. A positive imbalance makes Vzz more positive, but uneven p orbitals, which aren't counted, often outweigh it.", "The isomer shift is against a source in Pt, from the density at the nucleus by a straight line that is fitted to the measured shifts of 12 sites. It misses those by nearly a fifth of their range, so the shift isn't given as a value."]}, "run_times": {"this_property": ["r²SCAN single point with electric field gradients (9 atoms, 2,304 k-points): 76 s on 16 vCPUs (Intel Xeon).", "r²SCAN single point with electric field gradients on a coarser k-mesh as a check (9 atoms, 1,200 k-points): 2.0 min on 4 vCPUs (Intel Xeon).", "r²SCAN single point (9 atoms, 540 k-points): 18 s on 16 vCPUs (AMD EPYC).", "Together these used 33 vCPU-minutes."]}}